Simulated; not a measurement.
{"formula": "CuAsS2", "space_group": "Pna2_1", "property": "orbital make-up of the electronic states", "method": {"name": "r²SCAN, with Löwdin's projections of the states", "program": "our DFT code", "known_error": "In our tests on 61 crystals, our DFT code and VASP agreed within 0.05 eV on a centre and 1 point on a share nine times in ten, but another choice of orbitals often changes a share by 10 to 60% of itself, and typically moves a centre by 0.1 eV, or by 0.3 for an early metal's d and 0.7 for a metal's p."}, "notes": ["Our DFT code projects the states on free atoms' orbitals, made orthogonal by Löwdin's method, and our own script averages over energy, so counts and shares are approximate.", "A shell's centre is the mean energy of the middle 80% of its filled states, over all its element's atoms, and its marks are the means around their 10% and 90% points. Its count includes its share of the bonds, so a formally empty shell has one too.", "Energies are from the valence-band top, and states are counted down to −12 eV, or −17 for As 4s, As 4p and S 3p. A shell may have gaps between its marks, so its centre is a mean and needn't be a level. Weight in a distant band can pull a mark far out, and the centre too.", "The shares of the highest filled and the lowest empty state are means over any states that are degenerate with them. Those within 0.3 eV can differ, since a flatter band nearby can outweigh that state.", "The rest of the states lies in shells that aren't named, such as most elements' outer s, or in no orbital, as between the atoms. Most metals' empty p shells aren't projected on, so their neighbours' counts and shares take in part of that weight.", "The remaining notes are on the crystal's structure and ground state.", "r²SCAN puts Cu's and Ag's filled d levels too high, so such a compound's gap is typically 0.6 to 1.1 eV too narrow, and can close."], "caution": "The crystal's structure or ground state is in some doubt; see the notes after the results.", "structure": {"cell": {"a": 7.099, "b": 7.97, "c": 5.985}, "sites": [["Cu", "4a", 0.0396, 0.1261, 0], ["As", "4a", 0.1502, 0.6246, 0.0094], ["S", "4a", 0.0237, 0.1437, 0.3764], ["S", "4a", 0.1707, 0.6883, 0.3633]], "relaxed_in": "r²SCAN", "starting_structure": "a calculated one from the Alexandria database"}, "values": {"filled_shells": {"Cu 3d": {"electrons_per_atom": 9.7, "centre_eV": -2.19, "lower_mark_eV": -4.2, "upper_mark_eV": -0.9}, "As 4s": {"electrons_per_atom": 1.8, "centre_eV": -10.91, "lower_mark_eV": -15.6, "upper_mark_eV": -3.0}, "As 4p": {"electrons_per_atom": 2.7, "centre_eV": null, "lower_mark_eV": null, "upper_mark_eV": -1.4}, "S 3p": {"electrons_per_atom": 4.6, "centre_eV": -3.98, "lower_mark_eV": -7.0, "upper_mark_eV": -0.9}}, "shares_within_0.3_eV_of_the_valence_band_top_percent": {"S 3p": 50, "Cu 3d": 38, "As 4p": 6, "As 4s": 3, "the rest": 4}, "shares_within_0.3_eV_of_the_conduction_band_bottom_percent": {"As 4p": 59, "S 3p": 25, "Cu 3d": 5, "As 4s": 1, "the rest": 10}, "shares_of_the_highest_filled_state_percent": {"S 3p": 55, "Cu 3d": 41, "As 4p": 1, "the rest": 2}, "shares_of_the_lowest_empty_state_percent": {"As 4p": 72, "S 3p": 16, "Cu 3d": 2, "the rest": 10}}, "ground_state": {"method": "r²SCAN", "program": "our DFT code", "energy_above_hull_meV_per_atom": 101, "magnetic_order": "none"}, "notes_on_the_results": {"notes": ["Part of As 4p lies far down, among the s bands, which pull its lower mark down to −11.9 eV, and can pull its centre too, which comes out at −4.82 eV, so neither is given as a value.", "The remaining notes are on the crystal's structure and ground state.", "Another structure of this formula, one built by analogy with a form of CuSbS₂, in space group Pnma, lies 45 meV per atom below the crystal."]}, "run_times": {"this_property": ["Our DFT code, r²SCAN single point with density of states (16 atoms, 80 k-points, 560-point k-mesh for the density of states): 92 s on 16 vCPUs (Intel Xeon)."]}}